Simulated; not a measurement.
{"formula": "Ti2AuSn", "space_group": "P4/mmm", "property": "magnetic ground state among collinear orders", "method": {"name": "r²SCAN", "program": "dft", "known_error": "On metals with no moment on V to Ni or in an f shell in our tests, it told rightly whether a magnet has a net moment or is an antiferromagnet in 4 of 7, gave moments to 7 of 18 that have no magnetic order, and made weak magnets' moments several times too large. Its competing phases and elements may have used any of our builds. Put on one zero, their energies agreed within 0.13 meV per atom in nine of ten, but about one magnetic run in fifty ended in another state."}, "notes": ["The moments are spins alone, and a site's is that within a sphere whose radius is about 0.4 of its atom's shortest bond.", "The values with spin–orbit coupling rest on a further run, with no atom moved and the spins started along c. All the others leave it out.", "r²SCAN can give a metal moments that are too large, or that the real one lacks, and can choose the wrong order."], "caution": "Some of these results are doubtful; see the notes after them.", "structure": {"cell": {"a": 4.116, "c": 4.251}, "sites": [["Ti", "2e", 0, 0.5, 0.5], ["Au", "1a", 0, 0, 0], ["Sn", "1c", 0.5, 0.5, 0]], "relaxed_in": "r²SCAN", "starting_structure": "a calculated one from the Alexandria database"}, "values": {"magnetic_order": "antiferromagnetic", "kind_of_order_is_decided_in_this_method": true, "net_moment_μB_per_formula_unit": 0.0, "site_moments_μB": {"Ti": [1.06, -1.06]}, "with_spin_orbit": {"sizes_of_spin_moments_μB": {"Ti": 1.06}}, "without_it_on_the_same_k_points": {"sizes_of_spin_moments_μB": {"Ti": 1.06}}, "list_of_orders": [{"order": "the ground state's order (spins opposed in none of the Ti–Ti pairs at 2.91 Å, none at 4.11 Å and all at 4.27 Å)", "energy_meV_per_magnetic_atom": -29}, {"order": "parallel spins", "energy_meV_per_magnetic_atom": 0}, {"order": "spins opposed in half of the Ti–Ti pairs at 2.91 Å, half at 4.11 Å and all at 4.27 Å", "energy_meV_per_magnetic_atom": 17.3}, {"order": "spins opposed in half of the Ti–Ti pairs at 2.91 Å, all at 4.11 Å and all at 4.27 Å (0.8 μB on Ti)", "energy_meV_per_magnetic_atom": 24}, {"order": "spins opposed in all of the Ti–Ti pairs at 2.91 Å, none at 4.11 Å and all at 4.27 Å (0.5 μB on Ti)", "energy_meV_per_magnetic_atom": 60}]}, "ground_state": {"method": "r²SCAN", "program": "dft", "energy_above_hull_meV_per_atom": 0}, "notes_on_the_results": {"notes": ["By their coarse meshes of k-points, the list's energies can be several meV off.", "Spins are parallel out to 4.12 Å, and opposed in all of the Ti–Ti pairs at 4.25 Å and in all at 5.15 Å. The spins form alternating (001) layers, 4.3 Å apart.", "This is the lowest state found from ten collinear starts. The list's distances and energies, per Ti, are from rougher runs with fewer k-points, on the structure relaxed from parallel spins. With the two compared states relaxed and with the full k-points, this state lies 30 meV per Ti below parallel spins. The list leaves out further states, from +30 up."]}}